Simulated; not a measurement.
{"formula": "YPd5S", "space_group": "P4/mmm", "property": "relaxed structure and formation energy", "method": {"name": "r²SCAN", "program": "dft", "known_error": "On alloys and other crystals with few anions or none in our tests, it missed measured formation enthalpies by 0.05 eV per atom and volumes by 1.5% on average. Its competing phases and elements may have used any of our builds. Put on one zero, their energies agreed within 0.13 meV per atom in nine of ten, but about one magnetic run in fifty ended in another state."}, "notes": ["A learned potential took the relaxation's first steps, and DFT finished it. No distortion of lower symmetry was looked for, except any that an order of spins or orbitals brings, so the crystal may be unstable against one.", "The hull is built from a list of measured and predicted phases of these elements, in the same method. Most of those were relaxed by a learned potential and then loosely by DFT, which in a few left the potential's cell as it was.", "In our tests the cohesive energies of 22 transition metals missed by 0.4 eV per atom on average, and a compound carries its elements' errors in proportion.", "The states at the Fermi level are averaged over about 0.1 eV.", "A label such as Pd1 counts that element's sites, in the structure's order.", "Our list of phases has no other structure of this formula, so none was compared."], "structure": {"cell": {"a": 4.065, "c": 7.015}, "sites": [["Y", "1a", 0, 0, 0], ["Pd", "1c", 0.5, 0.5, 0], ["Pd", "4i", 0, 0.5, 0.2953], ["S", "1d", 0.5, 0.5, 0.5]], "relaxed_in": "r²SCAN", "before_relaxation": {"source": "a guess, made by putting other elements into a structure that a learned potential had relaxed, and scaling its cell", "space_group": "P4/mmm", "cell": {"a": 4.073, "c": 7.097}, "sites": [["Y", "1a", 0, 0, 0], ["Pd", "1c", 0.5, 0.5, 0], ["Pd", "4i", 0, 0.5, 0.2881], ["S", "1d", 0.5, 0.5, 0.5]]}}, "values": {"formation_energy_eV_per_atom": -0.619, "energy_above_hull_meV_per_atom": 125, "cohesive_energy_eV_per_atom": 4.56, "band_gap_eV": 0.0, "states_at_fermi_level_per_eV_per_atom": 0.56, "unenhanced_sommerfeld_coefficient_mJ_per_K2_per_mol_of_atoms": 1.33, "density_g_per_cm3": 9.36, "volume_Å3_per_atom": 16.56, "magnetic_order": "none", "dimensions_of_bonding": 3, "is_polar": false, "nearest_neighbours_Å": {"Pd–S": 2.49, "Y–Pd": 2.87}, "neighbours": {"Y": "12 Pd (4 at 2.87 and 8 at 2.90 Å) [cuboctahedron]", "Pd1": "4 Y at 2.87 Å and 8 Pd at 2.90 Å [cuboctahedron]", "Pd2": "2 S at 2.49 Å (110° apart), 7 Pd (5 at 2.87 and 2 at 2.90 Å) and 2 Y at 2.90 Å", "S": "8 Pd at 2.49 Å [SPd₈ cube]"}, "lowest_mixture_of_other_formulas": [{"formula": "YPd7", "space_group": "Fm-3m", "share_of_atoms": 0.381, "formation_energy_eV_per_atom": -0.448, "structure_is_by_analogy": true}, {"formula": "Pd", "share_of_atoms": 0.381}, {"formula": "Y2S3", "space_group": "Ia-3", "share_of_atoms": 0.238, "formation_energy_eV_per_atom": -2.408, "structure_is_by_analogy": true}], "energy_above_that_mixture_meV_per_atom": 125}, "notes_on_the_results": {"notes": ["The formation energy is relative to hcp Y (ferromagnetic in r²SCAN, unlike the real metal; the moments lower that metal by about 40 meV per Y atom), fcc Pd (ferromagnetic in r²SCAN, unlike the real metal; the moments lower that metal by about 10 meV per Pd atom) and orthorhombic S₈.", "The Y₂S₃ in the mixture lies 9 meV per atom below a measured form, which is in space group P2_1/m (COD 4030479).", "No lower state came from starting with parallel spins."]}, "run_times": {"relaxation_and_ground_state": ["The learned potential PET-MAD, first guess at the structure, which DFT may not use (7 atoms): 18 s on 4 vCPUs (AMD EPYC).", "r²SCAN single point, 5 runs (7 atoms): from 6 s (294 k-points, light settings) to 13 s (720 k-points) on 4 vCPUs (AMD EPYC), summing to 49 s.", "r²SCAN relaxation (7 atoms, 384 k-points, 6 steps): 18 s on 4 vCPUs (AMD EPYC).", "r²SCAN single point with band energies (7 atoms, 384 k-points, bands at 175 k-points): 15 s on 4 vCPUs (AMD EPYC).", "Together these used 6.7 vCPU-minutes."]}}